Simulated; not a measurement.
{"formula": "ZrPtCu", "space_group": "I4mm", "property": "optical response and colour of a metal", "method": {"name": "r²SCAN", "program": "dft", "known_error": "In our tests on 21 metals, its reflectance near 633 nm missed the measured one by 4 percentage points in the median, but by 19 to 28 in copper, TiN and AuAl₂, and in an earlier test by 38 in VN."}, "notes": ["The spectrum is that of independent particles, without local fields or spin–orbit coupling. The free electrons' damping isn't calculated, but taken as 0.1 eV. The transitions between bands are smeared by 0.1 eV, and their lifetimes, which would smooth peaks and dips, are left out.", "A reflectance is a flat surface's at normal incidence, and the colour is that of its mirror reflection in daylight. They and ε are means over polarisations. The film is free-standing and has that mean ε, and the sunlight is AM1.5G. The sphere is far smaller than the wavelength, and a value for a range is a mean over photon energy. The dip is the lowest clear local minimum from 390 to 750 nm, and its place is only rough.", "r²SCAN puts the filled d bands of Cu too high, so any transitions from them begin too low, in a true metal by some tenths of an eV.", "The lowest plasmon is taken as the first energy at which ε₁ rises through zero with an ε₂ under 2, or under 5 if that zero is sharp. The strongest peak of energy loss can lie far higher. Over 8 eV ε₁ often grazes zero, so the plasmon can be many eV wide, and another zero could have counted. Its energy hasn't been tested against measurement."], "values": {"unscreened_plasma_energy_of_free_electrons_eV": 4.35, "least_unscreened_plasma_energy_over_polarisations_eV": 4.11, "polarisation_of_plasmon_and_onset": "none, as they are those of the mean ε", "lowest_plasmon_eV": 12.6, "interband_onset_eV": 0.72, "reflectance_percent": {"450 nm": 39, "550 nm": 46, "633 nm": 46, "650 nm": 46}, "permittivity_at_633_nm": {"ε1": 10, "ε2": 17}, "dip_in_reflectance": {"wavelength_nm": 440, "reflectance_percent": 39}, "interband_ε2": {"0.5 eV": 0.03, "0.75 eV": 1.4, "1 eV": 8.4, "1.25 eV": 19, "1.5 eV": 19, "2 eV": 17, "3 eV": 13, "5 eV": 13}, "colour_CIELAB": {"L*": 73, "a*": -1, "b*": 6, "C*": 6}, "sunlight_absorbed_by_an_opaque_piece_percent": 53, "daylight_through_a_10_nm_film_percent": 27, "width_of_hyperbolic_range_eV": 0.0, "absorption_of_a_small_sphere_in_water_um2_per_um3": {"400 to 700 nm": 10, "700 to 1350 nm": 4.5}, "mean_interband_ε2_from_800_to_2500_nm": 10}, "structure": {"cell": {"a": 3.445, "c": 8.33}, "sites": [["Zr", "2a", 0, 0, 0], ["Pt", "2a", 0, 0, 0.3392], ["Cu", "2a", 0, 0, 0.6724]], "relaxed_in": "r²SCAN", "starting_structure": "a calculated one from the Alexandria database"}, "ground_state": {"method": "r²SCAN", "program": "dft", "energy_above_hull_meV_per_atom": 73, "magnetic_order": "none"}, "notes_on_the_results": {"notes": ["The free electrons' plasma energy is 4.35 eV (4.5 across c and 4.1 along c). The mean ε₁ first rises through zero at 0.80 eV, but with an ε₂ of 5.9 that is too damped to count as a plasmon. The lowest zero that is sharp, or has little loss, is the plasmon at 12.60 eV.", "Up to 8 eV, the mean ε₂ of the transitions between bands has local peaks of 23 at 1.4 eV, 21 at 3.4 eV and 20 at 4.3 eV. It first reaches 1 at 0.72 eV. A clear window, in which it stays under 1 just above the plasmon, is looked for only where the plasmon lies under 5 eV.", "At 633 nm, depending on the polarisation, it reflects 45% across c and 48% along c, a contrast of 4 points by the unrounded values.", "Between 0.5 and 5 eV, a small sphere of it in water absorbs with its most prominent peak at 0.76 eV, where its cross-section for each volume is 13 μm² per μm³ and ε is −1.4 + 5.2i for the polarisation that absorbs most. By 5 eV that cross-section has risen further, to 40. The sphere's plasmon needs ε₁ near −3.5 and a small ε₂.", "From 4.95 eV to 5.18 eV, ε₁ is negative for one polarisation and positive for another, and that is the widest of several such stretches. But to count as hyperbolic it has to be larger in size than ε₂ in both, and no such range is 0.05 eV wide. Within that stretch it comes nearest at 5.08 eV, where ε is −3.6 + 13i across c and 0.41 + 14i along c."]}, "run_times": {"this_property": ["r²SCAN single point with independent-particle optics (3 atoms, 1,200 k-points, 300-point k-mesh for the optics, 51 bands, k·p interpolation between the k-points): 28 s on 4 vCPUs (AMD EPYC)."]}}